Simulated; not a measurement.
{"formula": "GdAlO3", "space_group": "Pnma", "property": "relaxed structure and ground state", "method": {"name": "rev-vdW-DF2", "program": "VASP 6.6.1", "in_general": "The crystal is relaxed with density functional theory in VASP, a plane-wave PAW code, using rev-vdW-DF2, a nonlocal van der Waals functional, with spin. DFT starts from a learned potential's guess (PET-MAD or PET-OMat) where that lies near the starting structure, and from the starting structure too where the guess goes far. A few collinear magnetic orders are tried wherever a moment survives, and the relaxation keeps the starting symmetry unless such an order lowers it. All this is at 0 K, for perfectly ordered crystals, without zero-point energy, spin–orbit coupling or a Hubbard U. VASP gives the energies, forces and stresses, and our own optimiser moves the atoms and the cell, with the stress corrected for the finite cutoff."}, "structure": {"cell": {"a": 5.333, "b": 7.468, "c": 5.26}, "sites": [["Gd", "4c", 0.0419, 0.25, 0.4905], ["Al", "4a", 0, 0, 0], ["O", "4c", 0.4837, 0.25, 0.5764], ["O", "8d", 0.2129, 0.5406, 0.7131]], "relaxed_in": "rev-vdW-DF2", "starting_structure": "a measured one from the Crystallography Open Database", "before_relaxation": {"space_group": "Pnma", "cell": {"a": 5.305, "b": 7.449, "c": 5.254}, "sites": [["Gd", "4c", 0.0378, 0.25, 0.4919], ["Al", "4a", 0, 0, 0], ["O", "4c", 0.4861, 0.25, 0.5721], ["O", "8d", 0.215, 0.5382, 0.7153]]}}, "values": {"volume_Å3_per_atom": 10.47, "density_g_per_cm3": 7.36, "formation_energy_eV_per_atom": -3.496, "band_gap_eV": 3.31, "least_direct_gap_eV": 3.31, "magnetic_order": "antiferromagnetic", "net_spin_moment_μB_per_formula_unit": 0.0, "largest_atomic_spin_moment_μB": 6.8}, "measured": ["Measured at 295 K: a = 5.305 Å, b = 7.449 Å and c = 5.254 Å (Acta Crystallographica C, 2004; COD 2014561). The relaxed volume is 0.9% larger. In the measured cell, the relaxed fractional coordinates put every atom within 0.03 Å of its measured place."], "notes_on_the_results": {"notes": ["Relaxed GdAlO₃: space group Pnma, 20 atoms in the primitive cell, 10.47 Å³ per atom, 7.36 g/cm³", "Neighbours: Gd has 10 O (8 at 2.30 to 2.63 and 2 at 3.00 to 3.01 Å) [2 more O at 3.20 Å]. Al has 6 O (4 at 1.91 and 2 at 1.92 Å) [AlO₆ octahedron]. O1 has 2 Al at 1.91 Å (155° apart) and 4 Gd (2 at 2.30 to 2.40 and 2 at 3.00 to 3.01 Å). O2 has 2 Al at 1.91 and 1.92 Å (155° apart) and 3 Gd (1 at 2.33, 1 at 2.51 and 1 at 2.63 Å). The shortest Gd–Al distance is 3.08 Å, Gd–Gd 3.68 Å and Al–Al 3.73 Å.", "Formation energy: −3.496 eV per atom, from hcp Gd (space group P6_3/mmc, antiferromagnetic in rev-vdW-DF2, unlike the real metal), fcc Al (space group Fm-3m) and O₂ molecules.", "Magnetism: antiferromagnetic, with no net moment. Spins are opposed in all of the Gd–Gd pairs at 3.68 Å and in all at 3.76 Å. The spins form alternating (110) layers, 2.2 Å apart. The pairs that O bridges at over 140° are Gd–O–Gd at 5.08 to 5.33 Å (161 to 166°), all parallel. The moments within atomic spheres, whose radii are about 0.4 of each atom's shortest bond and so grow with it, are Gd ±6.80 μB.", "This is the lowest state found from 13 collinear starts. On the structure relaxed from parallel spins, rougher runs with fewer k-points give the states these energies in meV per Gd, by the share of Gd–Gd pairs that are opposed: this order (all at 3.68 Å, all at 3.76 Å, none at 5.08 Å, none at 5.26 Å and none at 5.33 Å), −3.7; all at 3.68 Å, half at 3.76 Å, half at 5.08 Å, all at 5.26 Å and none at 5.33 Å, −3.2; half at 3.68 Å, all at 3.76 Å, half at 5.08 Å, all at 5.26 Å and all at 5.33 Å, −3.2; all at 3.68 Å, half at 3.76 Å, half at 5.08 Å, none at 5.26 Å and none at 5.33 Å, −3.2; parallel, 0. With the full k-points, and relaxed only where that promised a gain, this state lies 3.7 meV per Gd below parallel spins. This order promised next to none, so its structure is the one to which the parallel start relaxed. The list leaves out further states, from −3.1 up.", "Band gap (rev-vdW-DF2): 3.31 eV, direct, at Γ. The conduction bands are as low at the zone-boundary point k = (0.5, 0, 0), to within 0.01 eV. Here k is in the reciprocal axes of the conventional cell."]}, "run_times": {"this_calculation": ["VASP, rev-vdW-DF2 single point, 19 runs (spin-polarised): from 65 s (20 atoms, 24 k-points, light settings) to 13 min (40 atoms, 12 k-points, light settings) on 32 vCPUs, summing to 81 min.", "The learned potential PET-OMat, finite-difference Hessian to precondition DFT's relaxation (20 atoms): 10 s on 4 vCPUs (AMD EPYC).", "VASP, rev-vdW-DF2 relaxation (20 atoms, 24 k-points, spin-polarised, 3 steps): 4.9 min on 32 vCPUs (Intel Xeon).", "VASP, rev-vdW-DF2 single point with band energies (20 atoms, 96 k-points, bands at 106 k-points, spin-polarised): 6.9 min on 32 vCPUs (Intel Xeon).", "Together these used 50 vCPU-hours."]}}